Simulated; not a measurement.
{"formula": "Cu6GeWSe8", "space_group": "P6_3mc", "property": "spin–orbit splittings at the band edges", "method": {"name": "r²SCAN with spin–orbit coupling", "program": "dft", "known_error": "In our tests on 11 semiconductors with no atom heavier than tellurium, r²SCAN's split-off energies were typically 5% under the measured ones (in Carrier and Wei, arXiv:cond-mat/0403409), while its gaps are usually too narrow, and its spin splittings have had only one test against measurement (Sakano et al., arXiv:1205.3005)."}, "notes": ["The bands, and so the gap, were made self-consistent with spin–orbit coupling, with no atom moved.", "The remaining notes are on the crystal's structure and ground state.", "r²SCAN puts Cu's and Ag's filled d levels too high, so such a compound's gap is typically 0.6 to 1.1 eV too narrow, and can close."], "caution": "Some of these results are doubtful; see the notes after them.", "values": {"r²SCAN_gap_without_the_coupling_eV": 0.64, "r²SCAN_gap_with_the_coupling_eV": 0.61, "valence_top_at": "Γ", "conduction_bottom_at": "Γ", "valence_spin_splitting_meV": 0, "conduction_spin_splitting_meV": 0, "conduction_spin_splitting_coefficient_α_eV_Å": 0.12}, "measured": ["Measured on Cu6GeWSe8 (hexagonal): band gap 1.59 eV (polycrystal)."], "structure": {"cell": {"a": 7.874, "c": 12.922}, "sites": [["Cu", "6c", 0.165, 0.835, 0], ["Cu", "6c", 0.5002, 0.4998, 0.254], ["Ge", "2a", 0, 0, 0.25], ["W", "2b", "1/3", "2/3", 0.879], ["Se", "2a", 0, 0, 0.4355], ["Se", "2b", "1/3", "2/3", 0.6937], ["Se", "6c", 0.167, 0.833, 0.1874], ["Se", "6c", 0.4992, 0.5008, 0.9399]], "relaxed_in": "r²SCAN", "starting_structure": "a guess, made by putting other elements into another crystal's structure, and relaxing or resizing it with learned potentials"}, "ground_state": {"method": "r²SCAN", "program": "dft", "energy_above_hull_meV_per_atom": 0, "magnetic_order": "none"}, "notes_on_the_results": {"notes": ["r²SCAN's gap with the coupling, 0.61 eV, is well under HSE06's with spin–orbit coupling, 1.33, which can make the spin splittings many times too large.", "Without the coupling, the valence edge at Γ has three levels within 6.0 meV. With it, the second pair of levels there lies 2.5 meV lower than the first, and the third 98 meV lower. The closest fit to one threefold level has a split-off energy of 96 meV. That doesn't count as a value, since without the coupling another level lies only 96 meV beyond them, and may be among those pairs.", "Without the coupling, the conduction edge isn't a threefold level that lies clear of the other bands, so it gets no split-off energy.", "Spins at the valence edge: the band's two branches lie within 1 meV of each other. At Γ the level is fourfold, or nearly, so no one linear coefficient describes it.", "Spins at the conduction edge: the band's two branches lie within 1 meV of each other. Near Γ they part by 2αk, with a linear coefficient α of 0.12 eV Å across [0 0 1] and next to nothing along it. The spins circle round the point at right angles to k, in Rashba's pattern. Their component along any one axis makes up at most 50% of their squared length, with each direction of k weighted by its splitting squared. Rashba's pattern makes up 100% of the spins' squared length, with the same weights."]}, "run_times": {"this_property": ["r²SCAN+SOC single point with band energies (32 atoms, 48 k-points, with a search for the band edges over many further k-points): 4.1 min on 16 vCPUs (Intel Xeon)."]}}